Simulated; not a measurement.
{"fragment": "O", "formula": "O", "covered_by": "PhEt*, 3 in the cell, or 1.7 a nm²", "abbreviations": {"PhEt": "ethylbenzene, C8H10"}, "face": "Mo(110)", "about": "Part of a network of reactions for the thermal atomic layer deposition of Mo on itself. The slab was cut from the crystal at rev-vdW-DF2's lattice (a = 3.149 Å), and is 6.7 Å thick, with its lowest 50% of atoms held. In rev-vdW-DF2's tests of this slab with Cl, CO and an adatom, a finer k-mesh than the energies' moved an energy of adsorption by up to 0.03 eV (1.5%), a wider cell (where the site was the same) by 0.02 eV (0.8%), and more held layers by 0.02 eV (0.9%), where the percentages are of those energies' mean size. ", "method": "Plane-wave PAW DFT in our DFT code. rev-vdW-DF2 made the structures and vibrations, from starts that learned potentials proposed, and r²SCAN+rVV10, optB88-vdW and RPBE are single points on those structures. optB88-vdW is close kin to rev-vdW-DF2, so their agreement shows little. RPBE has no dispersion, so it binds large fragments too weakly, to the slab and to each other. A star marks what is adsorbed. Energies are electronic, with no zero-point energy unless they say so. PET-MAD ran with D3 dispersion. The slab is Mo100, with its lowest 50 atoms held, in a cell of 1.75 nm² by 25 Å, with a dipole correction. Its k-mesh is 2×2 shifted for structures and 3×3 for energies, which are extrapolated from a Gaussian smearing of 0.2 eV. Each energy had a search for lower electronic states. rev-vdW-DF2's also tested for a magnet, and the other methods have spin only where it found one. In a bond or a structure the slab's atoms are marked (s) and the layer's (l), and z is from the slab's highest atom under the layer alone. Atoms count as bonded within 1.22 times the sum of their covalent radii plus 0.1 Å, and hollows of different stacking aren't told apart. Wavenumbers are with the slab held still, so by the reduced mass the stretch of a bond to one of its atoms is too low, by up to about half where that atom is much the lighter. The layer is held still too, so the stretch of a heavy atom's bond to one of its light atoms can be several times too low. The layer's copies are spectators, and whatever the equation names is added to them. Every structure has that same count, which stay whole on the slab but are arranged anew, and its energy is taken against the layer alone, as its own search arranged it, which needn't be the lowest way. What is added can squeeze the spectators into the rest of a small cell, which can cost more than on a wide face at this coverage. Only a metal atom that is added, bare or in a complex, may bond to spectators, and not if one of its ligands is their like. Any other bond to one counts as another species, and so as another step. Whether such a layer would form, or last at a process's temperature, isn't tested here.", "the_layer_alone_in_rev-vdW-DF2": {"copies_by_their_bonds": {"C to 1 Mo (×3); C to 2 Mo (×2); C to 3 Mo": 3}}, "known_errors": ["Against 9 binding energies of H, O and small molecules on Ru, Rh and Ir, derived from measurements, the mean absolute error was 0.33 eV (29% of the mean size) in rev-vdW-DF2, 0.49 (43%) in r²SCAN+rVV10, 0.33 (29%) in optB88-vdW and 0.29 (25%) in RPBE. In rev-vdW-DF2, all of them were too strong. RPBE's error is mostly that of NH₃ and two alkanes, which it binds too weakly or not at all. In rev-vdW-DF2, 7 differences between them of over 0.2 eV (0.61 on average) were 25% off, and 100% had the right sign. So rev-vdW-DF2 missed our pass mark (0.2 eV and 25%, with differences under 50% off and 85% right in sign). Trends between faces are barely tested. No measured case had a halogen, a precursor or a large ligand, or was on Mo or a compound.", "That check is of clean faces. Among spectators only two values were checked, water's binding among O on Ru and CO's barrier to burning among O on Rh (with 0.44 of a layer, against the measured 0.5), and the mean absolute error was 0.18 eV (20% of the mean size) in rev-vdW-DF2, 0.33 (37%) in r²SCAN+rVV10, 0.18 (21%) in optB88-vdW and 0.27 (30%) in RPBE. These are too few for a pass.", "A lower arrangement may exist. A fragment that is no step's reactant has seldom had such a start.", "Of 161 random states and tops on covered faces, a search twice as long from another seed found one lower by over 0.1 eV for 29 (18%), by 1.12 eV at most, and only a higher one for 25. It found one for 1 of the 2 that had none.", "In 14 random cases with no spin in the narrower cells, VASP's r²SCAN+rVV10 gave the saddles' heights over their two ends within 0.008 eV of this program's on average (1.0% of their mean size), and 0.04 eV at worst."], "search": "The learned potential PET-MAD relaxed 56 starts, and then 32 changes to the lowest. Another learned potential relaxed the lowest again. DFT relaxed 4 of the proposed structures.", "reaction": "H2O(g) → O* + H2(g)", "its_energy_eV": {"covered": {"rev-vdW-DF2": -1.88, "r²SCAN+rVV10": -1.98, "optB88-vdW": -1.97, "RPBE": -1.43, "range": "0.55 eV, 30% of their mean size (0.10 eV without RPBE)", "signs": "agree"}, "clean": {"rev-vdW-DF2": -1.82, "r²SCAN+rVV10": -1.92, "optB88-vdW": -1.91, "RPBE": -1.41}}, "rise_from_the_clean_face_eV": {"rev-vdW-DF2": -0.05, "r²SCAN+rVV10": -0.07, "optB88-vdW": -0.06, "RPBE": -0.02, "range": "0.05 eV, of values near zero (0.02 eV without RPBE)", "signs": "too near zero to tell"}, "in_rev-vdW-DF2": {"bonded": "O to 3 Mo", "bonded_on_the_clean_face": "O to 3 Mo", "bonds_to_the_slab_Å": {"O1–Mo(s)": [2.06, 2.06, 2.06]}, "bader_charge_e": -1.1, "work_function_eV": {"the_layer_alone": 3.58, "with_it": 3.59}, "wavenumbers_cm-1": "311 355 478", "to_the_nearest_spectators_Å": ["O1–H(l) 2.70", "O1–H(l) 3.43", "O1–H(l) 3.54"], "structure_Å": "O1 0.00 0.00 1.08; Mo(s) -0.37 -1.65 -0.09; Mo(s) -1.35 0.95 -0.14; Mo(s) 1.45 0.88 -0.09; H(l) -1.10 2.02 2.50; H(l) -1.41 -2.60 2.83; H(l) 2.98 -1.20 2.57"}, "notes": ["Some of the clean face's values are from a cell of another width."], "run_times": ["a search for a fragment's layers with the learned potential PET-MAD (226 atoms): 3,383 s on 16 vCPUs (AMD EPYC).", "anneals by molecular dynamics, and relaxations with a learned potential, and not DFT (154 atoms): 136 s on one shared H100.", "relaxations with a learned potential, and not DFT, 2 runs (154 to 155 atoms): 2 s each on one shared H100.", "rev-vdW-DF2 relaxation of a slab in our DFT code, 9 runs (154 to 155 atoms): 256 to 2,004 s each on 16 vCPUs (AMD EPYC, Intel Xeon).", "a run of our DFT code that needed more memory, 2 runs (154 to 155 atoms): 186 to 400 s each on 16 vCPUs (AMD EPYC).", "rev-vdW-DF2 single point on a slab in our DFT code, with a search for lower electronic states, 2 runs (154 to 155 atoms): 259 to 419 s each on 32 vCPUs (AMD EPYC, Intel Xeon).", "a search for a fragment's poses with the learned potential PET-MAD (101 atoms): 49 s on 16 vCPUs (AMD EPYC).", "a search for a fragment's poses among spectators with the learned potential PET-MAD (155 atoms): 896 s on 16 vCPUs (AMD EPYC).", "rev-vdW-DF2 single point on a slab in our DFT code, with a search for lower electronic states, 2 runs (154 atoms): 61 to 548 s each on 16 vCPUs (AMD EPYC).", "r²SCAN+rVV10 single point on a slab in our DFT code, with a search for lower electronic states, 2 runs (154 to 155 atoms): 332 to 341 s each on 16 vCPUs (AMD EPYC).", "optB88-vdW single point on a slab in our DFT code, with a search for lower electronic states, 2 runs (154 to 155 atoms): 117 to 172 s each on 16 vCPUs (AMD EPYC, Intel Xeon).", "RPBE single point on a slab in our DFT code, with a search for lower electronic states, 2 runs (154 to 155 atoms): 88 to 103 s each on 16 vCPUs (AMD EPYC).", "rev-vdW-DF2 force constants of an adsorbate by finite differences in our DFT code (155 atoms): 298 s on 16 vCPUs (Intel Xeon)."]}